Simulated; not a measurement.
{"formula": "Sc4GeTe4", "space_group": "C2/m", "property": "lattice thermal conductivity", "of": {"temperature_K": 600}, "method": {"name": "the phonons' Boltzmann equation with three-phonon, four-phonon and isotope scattering but none by electrons, and wave-like tunnelling between branches, on forces from r²SCAN+rVV10", "program": "The DFT code, phono3py 4.13 and FourPhonon 1.3, with our own scripts for the force constants", "known_error": "In our test of r²SCAN near 300 K on 44 crystals that are bonded in three dimensions, it lay typically 13% above single crystals' measured values and 50% above polycrystals', and one in ten was off by a factor of 2. None of those was a metal or a magnet, or held hydrogen."}, "notes": ["The crystal is taken as perfectly ordered, and any mixing of its elements on one kind of site, as in a solid solution, would usually lower the conductivity, and greatly if their masses differ widely.", "The conductivity is a mean over directions, for the perfect lattice as it is at 0 K, whether or not that survives to this temperature.", "The force constants were fitted to the forces in 158 randomly displaced supercells, without the long-range forces of Born charges, which need a gap.", "The strongest bonds set the cubic forces' share, which says little of a loosely held atom.", "The carriers' medians are weighted by the heat that each mode carries, and that of the free path needn't be the product of the other two. These medians follow whichever modes still carry the heat, so more scattering can raise them.", "Branches are counted from the lowest at each wavevector.", "The phonons' mesh has 1,050 wavevectors, and a listed mode's share of the heat is that of all its equivalent wavevectors together. The modes nearest Γ also stand for the longer waves that the mesh misses, so their shares, and those of the lowest frequencies, depend on the mesh.", "Tunnelling between branches is in the conductivity, and is left out of the shares of the heat and of the medians.", "The grains' walls are taken to scatter every phonon. The values by axis within one grain have the bulk crystal's tunnelling.", "An element's sites are numbered in the order in which the structure lists them.", "The heat capacity and the diffusivity too are the vibrations' alone.", "The supercells' electrons are smeared by 0.2 eV, which weakens any anomaly that comes from the Fermi surface.", "Wavevectors q are in the reciprocal axes of the conventional cell.", "The values leave out spin–orbit coupling."], "structure": {"cell": {"a": 13.596, "b": 4.059, "c": 10.013, "beta": 120.19}, "sites": [["Sc", "4i", 0.1911, 0, 0.2891], ["Sc", "4i", 0.4105, 0, 0.0923], ["Ge", "2a", 0, 0, 0], ["Te", "4i", 0.1949, 0, 0.799], ["Te", "4i", 0.3987, 0, 0.5968]], "relaxed_in": "r²SCAN+rVV10", "starting_structure": "a calculated one from the Alexandria database"}, "values": {"conductivity_W_per_m_K": 2.6, "conductivity_by_axis_W_per_m_K": {"a": 2.2, "b": 3.4, "c": 2.2}, "isotopically_pure_conductivity_W_per_m_K": 2.6, "conductivity_in_100_nm_grains_W_per_m_K": 1.8, "conductivity_by_axis_within_one_100_nm_grain_W_per_m_K": {"a": 1.5, "b": 2.4, "c": 1.4}, "frequency_below_which_heat_is_carried_in_100_nm_grains_cm-1": {"50%": 56, "90%": 117}, "percent_of_heat_by_the_lowest_three_branches_in_100_nm_grains": 68, "lattice_thermal_diffusivity_mm2_per_s": 1.7, "isochoric_heat_capacity_MJ_per_m3_K": 1.54, "heat_carriers": {"median_free_path_nm": 29, "median_speed_km_per_s": 2.1, "median_lifetime_ps": 12, "percent_of_heat_capacity_that_carries_half_the_heat": 1.2}, "frequency_below_which_heat_is_carried_cm-1": {"50%": 44, "90%": 101}, "percent_of_heat_by_frequency_cm-1": {"0 to 20": 17, "20 to 40": 29, "40 to 60": 22, "60 to 80": 17, "80 to 100": 5, "100 to 120": 4, "120 to 140": 2, "over 140": 5}, "percent_of_heat_by_branch": {"1": 37, "2": 20, "3": 20, "4": 5, "5": 4, "6": 2, "7 to 27": 12}, "modes_that_carry_the_most_heat": [{"branch": 1, "at": "q = (0, 1/15, 0)", "equivalent_wavevectors": 2, "frequency_cm-1": 13, "speed_km_per_s": 2.4, "lifetime_ps": 240, "percent_of_heat": 3.5}, {"branch": 2, "at": "q = (1/5, 1/15, −1/7)", "equivalent_wavevectors": 4, "frequency_cm-1": 18, "speed_km_per_s": 2.2, "lifetime_ps": 140, "percent_of_heat": 3.0}, {"branch": 1, "at": "q = (1/5, 0, −1/7)", "equivalent_wavevectors": 2, "frequency_cm-1": 13, "speed_km_per_s": 2.4, "lifetime_ps": 190, "percent_of_heat": 2.6}, {"branch": 1, "at": "q = (1/5, 1/15, −1/7)", "equivalent_wavevectors": 4, "frequency_cm-1": 18, "speed_km_per_s": 2.2, "lifetime_ps": 120, "percent_of_heat": 2.6}, {"branch": 3, "at": "q = (0, 1/15, 0)", "equivalent_wavevectors": 2, "frequency_cm-1": 24, "speed_km_per_s": 4.3, "lifetime_ps": 32, "percent_of_heat": 1.6}, {"branch": 3, "at": "q = (0, 1/15, 1/7)", "equivalent_wavevectors": 4, "frequency_cm-1": 32, "speed_km_per_s": 4.0, "lifetime_ps": 22, "percent_of_heat": 1.5}, {"branch": 3, "at": "q = (1/5, 0, −1/7)", "equivalent_wavevectors": 2, "frequency_cm-1": 22, "speed_km_per_s": 3.9, "lifetime_ps": 38, "percent_of_heat": 1.4}, {"branch": 3, "at": "q = (1/5, 0, 0)", "equivalent_wavevectors": 2, "frequency_cm-1": 24, "speed_km_per_s": 4.4, "lifetime_ps": 27, "percent_of_heat": 1.2}], "heat_capacity_weighted_anharmonic_linewidth_percent_of_frequency": 2.5, "cubic_forces_at_classical_thermal_displacements_percent_of_harmonic": 26, "four_phonon_percent_of_heat_carrying_phonons_scattering": 9, "tunnelling_percent_of_conductivity": 7}, "ground_state": {"method": "r²SCAN+rVV10", "program": "dft", "energy_above_hull_meV_per_atom": 3, "magnetic_order": "none"}, "notes_on_the_results": {"notes": ["In r²SCAN+rVV10 the crystal has no gap, or one of under 0.1 eV. Heat that electrons carry, which is most of a good metal's, is left out, and so is their scattering of phonons. In our test, InAs, InSb and black phosphorus, whose calculated gaps are under 0.1 eV, came within 13% of their measured conductivities. Cu, TiC and θ-TaN came within 15% of the lattice's part in published calculations that have that scattering, but W was 4 times as high. Al was about 2 to 3.5 times as high as published even without it. TiN, HfN, TaC and NbC, which were checked for their high values, were 4 to 9 times as high as published lattice parts.", "The conductivity would be 10% higher without four-phonon scattering, and 1% lower in the relaxation-time approximation.", "Our own correction for the longest sound waves, which phono3py's mesh samples poorly, gives 11% of the conductivity.", "Tunnelling isn't calculated again for the mean values without four-phonon scattering, with one isotope of each element and in grains, but is held at 0.17 W/(m K).", "By the fitted force constants, the lowest optical mode at Γ is 67 cm⁻¹, moving the atoms mostly along b, with 86% of its kinetic energy on Te (63% on Te2 and 22% on Te1) and 14% on Sc (13% on Sc1); and the lowest mode of the waves that double the cell, at q = (0, 0, 1/2), is 38 cm⁻¹, moving the atoms mostly along b, with 61% of its kinetic energy on Te (39% on Te1 and 22% on Te2), 26% on Sc (16% on Sc2) and 13% on Ge. Under 40 cm⁻¹ the fit can be off by tens of cm⁻¹, and can hide a weak instability.", "A separate calculation of its harmonic spectrum, by frozen waves, found no imaginary mode at its own wavevectors.", "The remaining notes are on the crystal's structure and ground state.", "Spin–orbit coupling takes the ground state's density of states at the Fermi level from 0.09 to 0.12 per eV per atom."]}, "run_times": {"this_property": ["Drawing of randomly displaced supercells: 1 s on 4 vCPUs (AMD EPYC).", "r²SCAN+rVV10 single point, 162 runs: from 14 s (27 atoms, 24 k-points) to 74 s (45 atoms, 24 k-points) on 16 vCPUs (AMD EPYC), summing to 86 min.", "phono3py and FourPhonon, phonon Boltzmann transport with three-phonon scattering and randomly sampled four-phonon processes, after a fit of force constants to given forces (9 atoms, 1,050 three-phonon q-points): 5.7 min on 16 vCPUs (AMD EPYC).", "Together these used 24 vCPU-hours."]}}